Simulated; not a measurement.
{"formula": "BaCaGeO4", "space_group": "P2_1/m", "property": "electronic permittivity and Born charges", "method": {"name": "HSE06 perturbation theory, with the ions held, on the structure from r²SCAN", "program": "dft", "known_error": "In our tests of HSE06 on 19 crystals without moments, the electronic permittivity was typically 2% from the measured one, and at worst 35% too low."}, "notes": ["The indices and the reflectance, at normal incidence, hold well below the gap and above the vibrations, and the polarisability is by Clausius and Mossotti's relation. A single permittivity is a mean over directions, and the single index and the reflectance follow from the mean electronic permittivity. The principal indices are listed lowest first, and the birefringence is their spread.", "Tensors have x along a and y in the plane of a and b, and a Born tensor is that of the atom at its site's listed position, with a row for each direction of the field. An element's sites are numbered in the structure's order.", "The structure's stability wasn't tested in HSE06.", "The remaining notes are on the crystal's structure and ground state.", "The gap in r²SCAN is typically 20 to 30% too narrow, by our tests."], "values": {"electronic_permittivity": 3.04, "refractive_index": 1.74, "principal_refractive_indices": [1.719, 1.74, 1.774], "birefringence": 0.055, "reflectance_below_the_gap": 0.074, "electronic_polarisability_Å3_per_formula_unit": 10.9, "electronic_permittivity_tensor": [[3.04, 0, -0.04], [0, 2.95, 0], [-0.04, 0, 3.14]], "born_charges_e": [{"site": "Ba", "mean": 2.72, "tensor": [[2.41, 0, 0], [0, 2.4, 0], [-0.14, 0, 3.35]]}, {"site": "Ca", "mean": 2.3, "tensor": [[2.52, 0, -0.31], [0, 2.23, 0], [-0.12, 0, 2.14]]}, {"site": "Ge", "mean": 2.84, "tensor": [[2.96, 0, 0.15], [0, 2.85, 0], [0.17, 0, 2.7]]}, {"site": "O1", "mean": -1.99, "tensor": [[-2.29, 0, 0.45], [0, -1.64, 0], [0.62, 0, -2.03]]}, {"site": "O2", "mean": -1.97, "tensor": [[-1.8, 0, -0.39], [0, -1.56, 0], [-0.49, 0, -2.56]]}, {"site": "O3", "mean": -1.95, "tensor": [[-1.9, 0.04, 0.05], [0.04, -2.14, -0.05], [-0.02, -0.03, -1.8]]}]}, "structure": {"cell": {"a": 5.714, "b": 5.837, "c": 7.109, "beta": 108.07}, "sites": [["Ba", "2e", 0.2133, 0.25, 0.4312], ["Ca", "2e", 0.3042, 0.25, 0.9625], ["Ge", "2e", 0.7536, 0.25, 0.8271], ["O", "2e", 0.9375, 0.25, 0.6685], ["O", "2e", 0.9496, 0.25, 0.0695], ["O", "4f", 0.456, 0.5179, 0.2171]], "relaxed_in": "r²SCAN", "starting_structure": "a calculated one from the Alexandria database"}, "ground_state": {"method": "r²SCAN", "program": "dft", "energy_above_hull_meV_per_atom": 64, "magnetic_order": "none"}, "run_times": {"this_property": ["HSE06 single point (14 atoms, 18 k-points): 11 s on 16 vCPUs (Intel Xeon).", "HSE06 DFPT permittivity and Born charges with their ground state (14 atoms, 18 k-points, further k-points of its own for the field's response): 69 s on 16 vCPUs (Intel Xeon).", "Together these used 21 vCPU-minutes."]}}